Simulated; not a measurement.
{"title": "HCl breaking the last Ge–O back bond of (*O)GeF₃, on α-cristobalite SiO₂(101) with 4.9 single silanols per nm² (after 2 HF)", "sort": "cleavage of the last back bond", "process": "chemical etching, by neutral molecules or atoms in a vacuum, with no ions, light or solvent", "equation": "(*O)GeF₃ + HCl(g) → *OH + GeClF₃(g)", "notation": "A star marks an atom that is bound to the rest of the solid, a dot a dangling bond, and (g) one molecule or atom in the gas.", "surface": "α-cristobalite SiO₂(101) with 4.9 single silanols per nm². Ge took the place of the reacting Si atom. On the reacting Ge atom, F took the place of OH. The surface had already been through (*O)₃GeF + HF(g) → (*O)₂GeF₂ + *OH. Then came (*O)₂GeF₂ + HF(g) → (*O)GeF₃ + *OH. Each earlier step gave the lowest such product that a search found, whatever its barrier. The reacting atom also has a dative bond to *OH, which the step's equation leaves out.", "molecules": ["HCl, hydrogen chloride"], "series": [{"series": "A molecule breaks one of a surface atom's bonds (the proton's relay: none; the surface: α-cristobalite SiO₂(101) with 4.9 single silanols per nm²; the site: 1; the bond: to *O (a back bond); the atom's end groups: F₃; the atom's bonds to the solid: 1; the earlier steps: 2 × HF; the reacting element: Ge)", "what_changes": "the etchant", "here": "HCl"}, {"series": "A molecule breaks one of a surface atom's bonds (the etchant: HCl; the proton's relay: none; the surface: α-cristobalite SiO₂(101) with 4.9 single silanols per nm²; the site: 1; the bond: to *O (a back bond); the atom's end groups: F₃; the atom's bonds to the solid: 1; the earlier steps: 2 × HF)", "what_changes": "the reacting element", "here": "Ge"}, {"series": "A molecule breaks one of a surface atom's bonds (the etchant: HCl; the proton's relay: none; the surface: α-cristobalite SiO₂(101) with 4.9 single silanols per nm²; the site: 1; the atom's end groups at first: F; the reacting element: Ge; the kind of bond: one to the solid; the earlier steps' gas: HF)", "what_changes": "the number of earlier steps on that atom", "here": "2, (*O)GeF₃, bond to *O (a back bond)"}], "method": {"slab": "The slab was cut from the bulk crystal, with two sheets of tetrahedra. Its lowest layers are held at the bulk's places, and their cut bonds are capped with H. Its top was annealed with the learned potential PET-MAD-S 1.6, and r²SCAN+rVV10 then chose among several forms. For this record DFT relaxed all but the 40 held atoms of the slab's 115 (GeSi₃₁H₁₇O₆₃F₃), in a periodic cell of 12.86 by 12.86 Å at 99° (1.63 nm²) that is 25 Å high. The cell's sides and the held atoms' places were set beforehand, with our DFT code, another plane-wave PAW code.", "dft": "Plane-wave PAW DFT in VASP 6.6.1, with a cutoff of 500 eV, the Γ point alone, Gaussian smearing of 0.01 eV and a dipole correction. Each gas is one molecule in a box, at the same cutoff. The PAW datasets are VASP's Cl_h, F_GW_new, Ge_d, H_GW, O_GW_new and Si, whose projectors are applied in real space on slabs. Structures were converged on r²SCAN+rVV10's own forces, to 0.03 eV/Å unless a doubt says otherwise, by our optimiser, in which a learned potential only chooses the next point. Each energy is then a single point from a fresh start, with its total moment held at a whole number. Where a closed shell on a slab had orbitals that polarise easily, or a narrow gap, a start with opposed moments was tried too, and a triplet if that won, if the gap was narrow or, in r²SCAN+rVV10, if one atom had filled and empty levels close together. A molecule with a small gap was tried at other total moments. Other methods began from r²SCAN+rVV10's moments, and on a slab kept an open shell's total. The lowest state is given, and that search can miss a lower one. The values in HSE06-D3(BJ), rev-vdW-DF2 and RPBE are such single points on r²SCAN+rVV10's structures, and not those methods' own minima or saddles. RPBE has no dispersion term, so can put a state that dispersion binds, as it does a large adsorbed molecule, far too high. Short launches in RPBE start each run, seed its spins, and print the charges of r²SCAN+rVV10's orbitals, which they then hold still. Their energies and forces, of which VASP can warn, aren't used. HSE06's exact exchange is on VASP's coarser grid (PRECFOCK = Fast), which by an estimate puts about 1% of such cases off by 0.02 to 0.05 eV, or over 10% of a small value.", "search": "Paths were searched with the potential PET-MAD (PET-MAD-S 1.6, learned from r²SCAN without spin), with D3(BJ) added. From 1 choice of reacting atoms it relaxed 173 poses with the bonds half made, tried to climb from 2 of them to saddles, and drove the bonds from 16 other starts, and found 17 paths, repeats included. 4 of the lowest paths were then tried in DFT. The record gives one that runs downhill from the gas if there is one, and otherwise the lowest, preferring those without side reactions. Each saddle has a negative curvature in DFT, and was followed down on both sides. A lower path, or another reaction altogether, may exist. Any barrier between the gas and the path's start wasn't searched for in DFT. Beside those counts, a second search from 21 new starts, with another learned potential, offered DFT one further path. The lowest product was also sought by a second search, from new starts. DFT also relaxed 3 adsorbed forms that an earlier search had met on this surface, for this step or another. That gave the adsorbed complex.", "clusters": "A value “on a cluster” is the slab's in HSE06-D3(BJ), plus the named method's less HSE06-D3(BJ)'s on H10ClF3GeO4Si3, which is cut from each structure around the reacting atoms, with H on its 7 cut bonds. A gas is its own cluster. Those runs are PySCF's, all-electron and scalar-relativistic (X2C), with density fitting and no counterpoise correction. The functionals are in x2c-TZVPPall with added diffuse functions, and the VV10 and rVV10 terms are evaluated on densities that were converged without them. Whatever the cluster leaves out, such as most of a molecule's binding by dispersion, stays the hybrid's. As a test of the cut, the change from r²SCAN+rVV10 to HSE06-D3(BJ) in the reaction energy differs by 0.00 eV between cluster and slab, or 0% of that value. In six steps of deposition, ωB97M-V's values on a cluster lay a mean 0.07 eV (6%) from its values on the whole slab in our DFT code, mostly binding more, and 0.19 eV (25%) for one adsorption.", "zero_point_terms": "They are harmonic, from the vibrations of 11 atoms at and around the reacting bonds, with all the others held. DFT's are from central differences of 0.03 Å, which soften the turning of an X–H, so that a free H₂'s or HF's reads up to about 200i cm⁻¹. "}, "known_errors": ["Where 17 saddles from the same search were set against experiments, mostly for small molecules on silicon and metals, r²SCAN+rVV10's energy from the gas was off by 0.38 eV on average (70% of their mean size), and too low in 16. Against seven measured activation energies of eliminations from silanes, halodisilanes and germanes in the gas, r²SCAN+rVV10 with zero-point terms was off by 0.18 eV on average (8%), and missed our mark on the changes between like reactions (0.28 eV off, or about 100% of their mean size). On those molecules ωB97M-V (7%) and CCSD(T) (5%) met our marks. The highest step of one atom's removal didn't predict the measured activation energies of eight whole etches of Si and SiO₂, and missed our mark. Three of those, all by halogens or their atoms, had a stage for which no path to a stable product was found, and the other five were off by 0.8 eV on average (about 80%). These checks, and any counts of repeated searches, are from calculations in our DFT code, another code. The quickest 26 of 28 steps that were searched afresh in both codes had the same sort of outcome, though in one a search found only a part of the path. Their r²SCAN+rVV10 barriers and other energies differed by a mean 0.018 eV (under 2%), and by at most 0.05 eV but for two reaction energies (0.13 and 0.28 eV), whose searches probably found different products. The other 2 weren't compared.", "In a random 44 steps with a whole barrier, a harder search from another seed moved that by a mean 0.04 eV (3%), and lowered no highest saddle by over 0.05 eV, but in two it found only a barrier 0.3 or 0.5 eV (5 or 48%) higher. Of eight with a partial or stray path, it lowered one by 1.05 eV (75% of those barriers' mean). Of 11 with no barrier, it gave a saddle in one. ", "Energies are electronic ones, extrapolated to no smearing, with no zero-point, thermal or entropy terms and no spin–orbit coupling. They hold for this slab and coverage, and the slab's size wasn't varied for this case.", "A surface that earlier steps prepared may not be in its lowest form. "], "doubts": ["Some of these results are doubtful; see the notes after them."], "reacting_bonds": {"mechanism_searched": "The reacting Ge atom gains Cl, and the O atom from which it parts gains H.", "site_and_mechanism": "directly", "bonds_to_form": ["Ge81–Cl116", "O78–H117"], "bonds_to_break": ["Cl116–H117", "Ge81–O78"], "bonds_free_to_break_or_stay": ["Ge81–O98"]}, "outcome": "Two saddles were found on the path.", "values": [{"quantity": "barrier, for a later part of the step", "definition": "The energy of saddle 1 less that of the adsorbed complex. It's the path's largest rise from a minimum to a later saddle. The path itself starts 0.20 eV above the latter, and no barrier between those two was calculated.", "eV": {"r²SCAN+rVV10": 1.14, "HSE06-D3(BJ)": 1.29, "rev-vdW-DF2": 1.12, "RPBE": 1.37, "ωB97M-V on a cluster": 1.37}, "agreement": "The slab's 3 methods with dispersion span 0.17 eV, or 15% of r²SCAN+rVV10's value.", "zero_point_term_to_add_eV": {"r²SCAN+rVV10": -0.05}}, {"quantity": "saddle's energy from the gas, for a later part of the step", "definition": "The energy of saddle 1 less that of the reactants apart. It's negative where the saddle lies below the gas's level.", "eV": {"r²SCAN+rVV10": 0.79, "HSE06-D3(BJ)": 0.94, "rev-vdW-DF2": 0.78, "RPBE": 1.4, "ωB97M-V on a cluster": 1.02}, "agreement": "The slab's 3 methods with dispersion agree on the sign, and span 0.16 eV, or 20% of r²SCAN+rVV10's value. RPBE, without dispersion, has the same sign as r²SCAN+rVV10.", "zero_point_term_to_add_eV": {"r²SCAN+rVV10": 0.01}}, {"quantity": "reverse barrier, for a part of the step", "definition": "The energy of saddle 1 less that of the path's end. It's the largest such rise on the way back from the path's end.", "eV": {"r²SCAN+rVV10": 1.03, "HSE06-D3(BJ)": 1.28, "rev-vdW-DF2": 1.15, "RPBE": 1.9, "ωB97M-V on a cluster": 1.27}, "agreement": "The slab's 3 methods with dispersion span 0.25 eV, or 24% of r²SCAN+rVV10's value.", "zero_point_term_to_add_eV": {"r²SCAN+rVV10": -0.12}}, {"quantity": "adsorption energy", "definition": "The energy of the adsorbed complex less that of the reactants apart. It's negative where the gas binds, before it reacts. Only places near the reacting sites were searched.", "eV": {"r²SCAN+rVV10": -0.36, "HSE06-D3(BJ)": -0.35, "rev-vdW-DF2": -0.33, "RPBE": 0.03, "ωB97M-V on a cluster": -0.34}, "agreement": "The slab's 3 methods with dispersion agree on the sign, and span 0.03 eV, or 8% of r²SCAN+rVV10's value.", "zero_point_term_to_add_eV": {"r²SCAN+rVV10": 0.06}}, {"quantity": "reaction energy", "definition": "The energy of the products apart less that of the reactants apart. It's negative where the step releases energy. The surface after was relaxed from this path's end, and may not be in its lowest form.", "eV": {"r²SCAN+rVV10": 0.29, "HSE06-D3(BJ)": 0.19, "rev-vdW-DF2": 0.09, "RPBE": -0.54, "ωB97M-V on a cluster": 0.27}, "agreement": "The slab's 3 methods with dispersion agree on the sign, and span 0.20 eV, or 69% of r²SCAN+rVV10's value. RPBE, without dispersion, has the opposite sign to r²SCAN+rVV10.", "zero_point_term_to_add_eV": {"r²SCAN+rVV10": 0.12}}, {"quantity": "reaction energy to the lowest product found", "definition": "The same equation's energy, to the lowest product of a separate search over sites and conformers, which a learned potential proposed and DFT relaxed. No path to that product was calculated. This case's series take this value. Its route or site: directly. In it O78 is bonded to H117 and Si54; O98 is bonded to H102 and Si74; H117 is bonded to O78.", "eV": {"r²SCAN+rVV10": 0.13, "HSE06-D3(BJ)": 0.03, "rev-vdW-DF2": -0.07, "RPBE": -0.67}, "agreement": "The slab's 3 methods with dispersion disagree on the sign, and span 0.20 eV, or 154% of r²SCAN+rVV10's value. RPBE, without dispersion, has the opposite sign to r²SCAN+rVV10."}, {"quantity": "reaction energy before anything leaves", "definition": "The energy of the path's end less that of the reactants apart.", "eV": {"r²SCAN+rVV10": -0.24, "HSE06-D3(BJ)": -0.33, "rev-vdW-DF2": -0.37, "RPBE": -0.5, "ωB97M-V on a cluster": -0.25}, "agreement": "The slab's 3 methods with dispersion agree on the sign, and span 0.13 eV, or 54% of r²SCAN+rVV10's value. RPBE, without dispersion, has the same sign as r²SCAN+rVV10.", "zero_point_term_to_add_eV": {"r²SCAN+rVV10": 0.13}}, {"quantity": "desorption energy of what leaves", "definition": "The energy of the products apart less that of the path's end. It includes the surface's relaxation afterwards, and no barrier to it was searched for. In r²SCAN+rVV10 its surface after the step lies 0.16 eV above the lowest product found, so a better way to the gas may need up to that much less.", "eV": {"r²SCAN+rVV10": 0.53, "HSE06-D3(BJ)": 0.52, "rev-vdW-DF2": 0.45, "RPBE": -0.04, "ωB97M-V on a cluster": 0.51}, "agreement": "The slab's 3 methods with dispersion agree on the sign, and span 0.08 eV, or 15% of r²SCAN+rVV10's value. RPBE, without dispersion, has the opposite sign to r²SCAN+rVV10.", "zero_point_term_to_add_eV": {"r²SCAN+rVV10": -0.01}}], "states": {"about": "All of these are r²SCAN+rVV10's, unless a key names another method. An atom's number is its place in the cell, and a bonded neighbour is any atom within about 1.3 times the sum of the covalent radii, which at a saddle can be a mere contact. Energies count from the surface before the step, with any arriving gas far away. An imaginary wavenumber is from DFT's curvature along a direction that the optimiser's model gave, so its size is roughly a lower limit. Stiff vibrations are the harmonic ones above 1300 cm⁻¹, of the atoms around the reacting bonds alone. A slab's gap and edges are those of the whole thin slab at its k-points, surface states and underside included, so they aren't the material's own. Where a molecule has no bound empty level, its LUMO is a state of its box. The dipole is the whole cell's, and is positive where its positive end is on top. Bader's charges are from VASP's smooth valence density, in basins that critic2 found, and in tests lay up to 0.23 e from those of our DFT code (about 6% of Si's, and 10% of H's). ", "in_order": [{"state": "the surface before the step", "is": "a minimum", "lengths_Å": {"Ge81–O78": 1.73, "Ge81–O98": 4.22}, "stiff_vibrations_per_cm": [3835], "bonded_neighbours_Å": {"O78": "Si54 1.62, Ge81 1.73", "Ge81": "F114 1.72, F112 1.73, F111 1.77, O78 1.73, O85 2.04", "O98": "H102 0.96, Si74 1.62"}, "bader_charges_e": {"O78": -1.47, "Ge81": 2.69, "O98": -1.49}, "gap_eV": {"r²SCAN+rVV10": 5.85, "HSE06-D3(BJ)": 7.13}, "band_edges_from_the_vacuum_eV": {"r²SCAN+rVV10": {"highest_filled": -8.27, "lowest_empty": -2.42}, "HSE06-D3(BJ)": {"highest_filled": -9.2, "lowest_empty": -2.06}}, "dipole_e_Å": -0.25, "angles_deg": {"Ge81–O78–Si54": 152}}, {"state": "the arriving gas", "is": "a molecule of HCl", "lengths_Å": {"Cl116–H117": 1.28}, "stiff_vibrations_per_cm": [2979], "bonded_neighbours_Å": {"Cl116": "H117 1.28", "H117": "Cl116 1.28"}, "bader_charges_e": {"Cl116": -0.3, "H117": 0.3}, "homo_lumo_gap_eV": {"r²SCAN+rVV10": 7.79, "HSE06-D3(BJ)": 8.3}}, {"state": "the adsorbed complex", "is": "a minimum off the path, the lowest that was found with the gas whole, which may lie at another site", "energy_eV": -0.36, "lengths_Å": {"Cl116–H117": 1.3, "H117–O97": 1.92, "Cl116–H103": 2.37}, "stiff_vibrations_per_cm": [2635, 3791], "bonded_neighbours_Å": {"O97": "H101 0.97, Si73 1.63", "H103": "O99 0.97", "Cl116": "H117 1.30", "H117": "Cl116 1.30"}, "bader_charges_e": {"O97": -1.48, "H103": 0.68, "Cl116": -0.36, "H117": 0.36, "sum over the atoms from the gas": 0.0}, "gap_eV": {"r²SCAN+rVV10": 6.01, "HSE06-D3(BJ)": 7.14}, "dipole_e_Å": -0.58}, {"state": "the path's start", "is": "a minimum", "energy_eV": -0.16, "lengths_Å": {"Ge81–Cl116": 4.13, "O78–H117": 4.89, "Cl116–H117": 1.3, "Ge81–O78": 1.73, "Ge81–O98": 2.22}, "other_bonds_since_the_reactants": "Ge81–O85 parted"}, {"state": "saddle 1", "is": "a saddle", "energy_eV": 0.79, "lengths_Å": {"Ge81–Cl116": 2.42, "O78–H117": 1.35, "Cl116–H117": 1.48, "Ge81–O78": 1.83, "Ge81–O98": 3.58}, "angles_deg": {"H117–Cl116–Ge81": 62, "O78–Ge81–Cl116": 76, "O98–Ge81–Cl116": 129, "Cl116–H117–O78": 138, "Ge81–O78–H117": 85}, "imaginary_wavenumber_per_cm": 826, "stiff_vibrations_per_cm": [1544, 3845], "bonded_neighbours_Å": {"O78": "Si54 1.70, Ge81 1.83", "Ge81": "F114 1.72, F111 1.74, F112 1.74, O78 1.83, Cl116 2.42", "O98": "H102 0.96, Si74 1.62", "Cl116": "H117 1.48, Ge81 2.42", "H117": "Cl116 1.48"}, "bader_charges_e": {"O78": -1.38, "Ge81": 2.58, "O98": -1.46, "Cl116": -0.44, "H117": 0.51}, "gap_eV": {"r²SCAN+rVV10": 4.64, "HSE06-D3(BJ)": 6.0}, "dipole_e_Å": -0.16, "other_bonds_since_the_reactants": "Ge81–O85 parted"}, {"state": "intermediate 1", "is": "a minimum", "energy_eV": 0.04, "lengths_Å": {"Ge81–Cl116": 2.15, "O78–H117": 0.98, "Cl116–H117": 2.53, "Ge81–O78": 2.03, "Ge81–O98": 3.78}, "other_bonds_since_the_reactants": "Ge81–O85 parted"}, {"state": "saddle 2", "is": "a saddle", "energy_eV": 0.05, "lengths_Å": {"Ge81–Cl116": 2.12, "O78–H117": 0.97, "Cl116–H117": 2.56, "Ge81–O78": 2.22, "Ge81–O98": 3.92}, "angles_deg": {"H117–Cl116–Ge81": 67, "O78–Ge81–Cl116": 85, "O98–Ge81–Cl116": 135, "Cl116–H117–O78": 103, "Ge81–O78–H117": 103}, "stiff_vibrations_per_cm": [3599, 3763], "bonded_neighbours_Å": {"O78": "H117 0.97, Si54 1.70, Ge81 2.22", "Ge81": "F114 1.73, F112 1.73, F111 1.76, Cl116 2.12, O78 2.22", "O98": "H102 0.96, Si74 1.61", "Cl116": "Ge81 2.12", "H117": "O78 0.97"}, "bader_charges_e": {"O78": -1.46, "Ge81": 2.5, "O98": -1.5, "Cl116": -0.46, "H117": 0.69}, "gap_eV": {"r²SCAN+rVV10": 4.6, "HSE06-D3(BJ)": 5.94}, "dipole_e_Å": -0.44, "other_bonds_since_the_reactants": "Ge81–O85 parted"}, {"state": "the path's end", "is": "a minimum", "energy_eV": -0.24, "lengths_Å": {"Ge81–Cl116": 2.06, "O78–H117": 0.97, "Cl116–H117": 3.5, "Ge81–O78": 3.52, "Ge81–O98": 4.41}, "stiff_vibrations_per_cm": [3604, 3818], "bonded_neighbours_Å": {"O78": "H117 0.97, Si54 1.63", "Ge81": "F114 1.70, F112 1.71, F111 1.72, Cl116 2.06", "O98": "H102 0.96, Si74 1.62", "Cl116": "Ge81 2.06", "H117": "O78 0.97"}, "bader_charges_e": {"O78": -1.53, "Ge81": 2.48, "O98": -1.48, "Cl116": -0.42, "H117": 0.71}, "gap_eV": {"r²SCAN+rVV10": 4.45, "HSE06-D3(BJ)": 5.79}, "dipole_e_Å": 0.08, "other_bonds_since_the_reactants": "Ge81–O85 parted"}, {"state": "the surface after the step", "is": "a minimum", "lengths_Å": {"O78–H117": 0.97}, "stiff_vibrations_per_cm": [3626, 3750], "bonded_neighbours_Å": {"O78": "H117 0.97, Si54 1.63", "O98": "H102 0.97, Si74 1.64", "H117": "O78 0.97"}, "bader_charges_e": {"O78": -1.52, "O98": -1.48, "H117": 0.71}, "gap_eV": {"r²SCAN+rVV10": 6.45, "HSE06-D3(BJ)": 7.46}, "band_edges_from_the_vacuum_eV": {"r²SCAN+rVV10": {"highest_filled": -8.06, "lowest_empty": -1.61}, "HSE06-D3(BJ)": {"highest_filled": -9.0, "lowest_empty": -1.54}}, "dipole_e_Å": -0.03}, {"state": "the leaving gas", "is": "a molecule of GeClF₃", "lengths_Å": {"Ge81–Cl116": 2.08}, "bonded_neighbours_Å": {"Ge81": "F112 1.70, F114 1.70, F111 1.70, Cl116 2.08", "Cl116": "Ge81 2.08"}, "bader_charges_e": {"Ge81": 2.5, "Cl116": -0.47}, "homo_lumo_gap_eV": {"r²SCAN+rVV10": 6.64, "HSE06-D3(BJ)": 7.76}}]}, "structures": {"about": "Positions in Å of the reacting groups and the atoms that hold them, with the vacuum along +z. The minima and saddles are r²SCAN+rVV10's. The slab is periodic in its plane, so two bonded atoms may be printed a cell apart.", "the path's start": "Si54 4.48 0.35 11.28; Si74 3.18 -2.16 12.21; O78 5.44 0.26 12.60; Ge81 5.50 -0.58 14.11; O98 3.47 -1.35 13.65; H102 3.09 -1.72 14.46; F111 4.56 0.17 15.36; F112 5.74 -2.28 14.34; F114 7.04 -0.15 14.76; Cl116 7.01 2.97 15.56; H117 7.75 3.86 14.97", "saddle 1": "Si54 4.62 0.35 11.38; Si74 3.20 -2.25 12.44; O78 5.78 0.54 12.61; Ge81 6.12 -0.27 14.21; O98 2.87 -1.75 13.94; H102 3.57 -1.70 14.59; F111 4.78 0.00 15.28; F112 5.67 -1.92 13.87; F114 7.60 -0.72 14.96; Cl116 6.73 2.04 14.57; H117 6.23 1.66 13.22", "saddle 2": "Si54 4.61 0.46 11.36; Si74 3.28 -2.16 12.51; O78 5.84 0.79 12.47; Ge81 6.45 0.21 14.53; O98 3.07 -1.72 14.04; H102 3.75 -1.23 14.52; F111 4.79 0.27 15.13; F112 6.27 -1.35 13.81; F114 7.46 -0.41 15.79; Cl116 7.00 2.25 14.74; H117 6.23 1.67 12.37", "the path's end": "Si54 4.56 0.41 11.29; Si74 3.28 -2.12 12.37; O78 5.57 0.57 12.56; Ge81 6.43 0.82 15.97; O98 3.32 -1.50 13.87; H102 4.16 -1.15 14.19; F111 4.84 0.31 15.57; F112 7.47 -0.33 15.24; F114 6.57 0.61 17.65; Cl116 6.87 2.74 15.33; H117 6.52 0.77 12.46"}, "notes_on_the_results": {"doubts": ["By the path's start, Ge81–O85 parted too. The equation doesn't show that, and the energies include it.", "By the path's start Ge81, F111, F112 and F114 have already moved by over 1 Å, with Ge81–O98 formed, and Ge81–O85 parted. No saddle was located for that, and one may lie higher."]}, "run_times": ["search for the lowest product with the learned potential PET-MAD and D3(BJ), 3 runs (113 to 117 atoms): 451 to 839 s each on 16 vCPUs (AMD EPYC).", "relaxations with the learned potential PET-MAD and D3(BJ) (115 atoms): 501 s on 8 vCPUs (AMD EPYC).", "search for the step's paths with the learned potential PET-MAD and D3(BJ) (117 atoms): 1,785 s on 16 vCPUs (Intel Xeon).", "starts for a second search with the learned potential PET-MAD and D3(BJ) (117 atoms): 401 s on 8 vCPUs (AMD EPYC).", "searches for saddles and their ends with a learned potential, and not DFT (117 atoms): 50 s on one shared H100.", "single points on a second search's paths with the learned potential PET-MAD and D3(BJ) (117 atoms): 129 s on 4 vCPUs (AMD EPYC).", "first guesses at the step's saddles with the learned potential PET-MAD and D3(BJ) (117 atoms): 269 s on 16 vCPUs (AMD EPYC).", "relaxations with a learned potential, and not DFT (112 atoms): 27 s on one shared H100.", "checks of the proposed structures with the learned potential PET-MAD and D3(BJ) (117 atoms): 38 s on 8 vCPUs (Intel Xeon).", "single points of a molecule or a capped cluster in HSE06-D3(BJ), ωB97M-V, r²SCAN+rVV10, in a triple-zeta basis, in PySCF, 5 runs (20 to 22 atoms): 161 to 188 s each on 16 vCPUs (Intel Xeon).", "single points of a molecule or a capped cluster in HSE06-D3(BJ), ωB97M-V, r²SCAN+rVV10, in a triple-zeta basis, in PySCF, 3 runs (2 to 17 atoms): 6 to 130 s each on 8 vCPUs (AMD EPYC, Intel Xeon)."]}